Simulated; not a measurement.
{"formula": "Ni12P5", "space_group": "I4/m", "property": "optical response and colour of a metal", "method": {"name": "r²SCAN", "program": "dft", "known_error": "In our tests on 21 metals, its reflectance near 633 nm missed the measured one by 4 percentage points in the median, but by 19 to 28 in copper, TiN and AuAl₂, and in an earlier test by 38 in VN."}, "notes": ["The spectrum is that of independent particles, without local fields or spin–orbit coupling. The free electrons' damping isn't calculated, but taken as 0.1 eV. The transitions between bands are smeared by 0.1 eV, and their lifetimes, which would smooth peaks and dips, are left out.", "A reflectance is a flat surface's at normal incidence, and the colour is that of its mirror reflection in daylight. They and ε are means over polarisations. The film is free-standing and has that mean ε, and the sunlight is AM1.5G. The sphere is far smaller than the wavelength, and a value for a range is a mean over photon energy.", "The lowest plasmon is taken as the first energy at which ε₁ rises through zero with an ε₂ under 2, or under 5 if that zero is sharp. The strongest peak of energy loss can lie far higher. Over 8 eV ε₁ often grazes zero, so the plasmon can be many eV wide, and another zero could have counted. Its energy hasn't been tested against measurement."], "structure": {"cell": {"a": 8.54, "c": 5.023}, "sites": [["Ni", "8h", 0.0607, 0.3651, 0], ["Ni", "16i", 0.117, 0.8188, 0.2484], ["P", "2a", 0, 0, 0], ["P", "8h", 0.1949, 0.5866, 0]], "relaxed_in": "r²SCAN", "starting_structure": "a measured one from the Crystallography Open Database"}, "values": {"unscreened_plasma_energy_of_free_electrons_eV": 3.17, "least_unscreened_plasma_energy_over_polarisations_eV": 2.97, "polarisation_of_plasmon_and_onset": "along c", "lowest_plasmon_eV": 20.66, "interband_onset_eV": null, "reflectance_percent": {"450 nm": 45, "550 nm": 52, "633 nm": 55, "650 nm": 56}, "permittivity_at_633_nm": {"ε1": -2.5, "ε2": 18}, "interband_ε2": {"0.5 eV": 58, "0.75 eV": 35, "1 eV": 36, "1.25 eV": 29, "1.5 eV": 25, "2 eV": 18, "3 eV": 10, "5 eV": 7.2}, "plasmonic_quality_−ε1/ε2_at_633_nm": 0.14, "colour_CIELAB": {"L*": 77, "a*": 0, "b*": 7, "C*": 7}, "sunlight_absorbed_by_an_opaque_piece_percent": 44, "daylight_through_a_10_nm_film_percent": 29, "width_of_hyperbolic_range_eV": 0.0, "absorption_of_a_small_sphere_in_water_um2_per_um3": {"400 to 700 nm": 19, "700 to 1350 nm": 5.3}, "mean_interband_ε2_from_800_to_2500_nm": 34}, "ground_state": {"method": "r²SCAN", "program": "dft", "energy_above_hull_meV_per_atom": 0, "magnetic_order": "none"}, "notes_on_the_results": {"notes": ["The DFT code found the electrons' ground state again for the spectrum, with its own PAW datasets, at the structure that an earlier build had relaxed. The spectrum's ε₁ includes, at each photon energy, the part from the empty bands above those that are summed, and from the atoms' cores where their datasets allow that.", "The free electrons' plasma energy is 3.17 eV (3.0 across c and 3.5 along c). The plasmon is given for light polarised along c, where the crystal conducts best. That polarisation's ε₁ first rises through zero at 1.38 eV, but with an ε₂ of 23 that is too damped to count as a plasmon. The lowest zero that is sharp, or has little loss, is the plasmon at 20.66 eV.", "For light polarised along c, the ε₂ of the transitions between bands is already over 1 at 0.3 eV, the lowest energy that is looked at, so no onset is given. A clear window, in which it stays under 1 just above the plasmon, is looked for only where the plasmon lies under 5 eV.", "At 633 nm, depending on the polarisation, it reflects 56% across c and 52% along c, a contrast of 4 points.", "The absorption of a small sphere of it in water has no strong, clear peak between 0.5 and 5 eV, but rises to 58 μm² per μm³ by 5 eV. The sphere's plasmon needs ε₁ near −3.5 and a small ε₂.", "From 2.18 eV to 3.00 eV, ε₁ is negative for one polarisation and positive for another, and that is the widest of several such stretches. But to count as hyperbolic it has to be larger in size than ε₂ in both, and no such range is 0.05 eV wide. Within that stretch it comes nearest at 2.56 eV, where ε is −1.3 + 12i across c and 0.83 + 13i along c."]}, "run_times": {"this_property": ["r²SCAN single point with independent-particle optics (17 atoms, 320 k-points, 123 empty bands, k·p interpolation between 80 of the k-points): 54 s on 16 vCPUs (Intel Xeon)."]}}